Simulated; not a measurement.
{"formula": "TaAlB4", "space_group": "Immm", "property": "orbital make-up of the electronic states", "method": {"name": "r²SCAN, with Löwdin's projections of the states", "program": "our DFT code", "known_error": "In our tests on 61 crystals, our DFT code and VASP agreed within 0.05 eV on a centre and 1 point on a share nine times in ten, but another choice of orbitals often changes a share by 10 to 60% of itself, and typically moves a centre by 0.1 eV, or by 0.3 for an early metal's d and 0.7 for a metal's p."}, "notes": ["Our DFT code projects the states on free atoms' orbitals, made orthogonal by Löwdin's method, and our own script averages over energy, so counts and shares are approximate.", "A shell's centre is the mean energy of the middle 80% of its filled states, over all its element's atoms, and its marks are the means around their 10% and 90% points. Its count includes its share of the bonds, so a formally empty shell has one too.", "Energies are from the Fermi level, and states are counted down to −17 eV. A shell may have gaps between its marks, so its centre is a mean and needn't be a level. Weight in a distant band can pull a mark far out, and the centre too.", "Densities of states are of both spins, and are converged to about 5%, except beside narrow peaks and in dips. Those at the Fermi level are averaged over about 0.1 eV, so beside a steep edge they take in its tail.", "The rest of the states lies in shells that aren't named, such as most elements' outer s, or in no orbital, as between the atoms. Most metals' empty p shells aren't projected on, so their neighbours' counts and shares take in part of that weight.", "These states are calculated without spin–orbit coupling, which would split Ta 5d."], "values": {"filled_shells": {"Ta 5d": {"electrons_per_atom": 4.0, "centre_eV": -4.39, "lower_mark_eV": -10.1, "upper_mark_eV": -1.0}, "Al 3p": {"electrons_per_atom": 1.4, "centre_eV": -8.49, "lower_mark_eV": -14.1, "upper_mark_eV": -3.2}, "B 2p": {"electrons_per_atom": 2.7, "centre_eV": -6.13, "lower_mark_eV": -11.4, "upper_mark_eV": -2.4}}, "states_at_the_fermi_level_per_eV_per_atom": 0.15, "mean_states_per_eV_per_atom_in_ranges_from_the_fermi_level": {"−1.5 to 0 eV": 0.14, "−0.3 to 0 eV": 0.13, "0 to 0.3 eV": 0.15, "0 to 1.5 eV": 0.23}, "shares_at_the_fermi_level_percent": {"Ta 5d": 54, "B 2p": 32, "Al 3p": 6, "the rest": 7}, "states_at_the_fermi_level_per_eV_per_atom_of_its_element": {"Ta 5d": 0.49, "Al 3p": 0.054, "B 2p": 0.073}}, "structure": {"cell": {"a": 2.988, "b": 5.181, "c": 6.859}, "sites": [["Ta", "2a", 0, 0, 0], ["Al", "2c", 0.5, 0.5, 0], ["B", "8l", 0, 0.3351, 0.2447]], "relaxed_in": "r²SCAN", "starting_structure": "a calculated one from the Alexandria database"}, "ground_state": {"method": "r²SCAN", "program": "our DFT code", "energy_above_hull_meV_per_atom": 58, "magnetic_order": "none"}, "notes_on_the_results": {"notes": ["Within 1.5 eV of the Fermi level the density of states, per eV and atom and averaged over about 0.1 eV, is highest (0.34) at +1.00 eV. Within 1.5 eV of the Fermi level it is lowest (0.10) at −0.40 eV.", "The remaining notes are on the crystal's structure and ground state.", "Another structure of this formula, one from OQMD in space group P6/mmm, lies 12 meV per atom below the crystal."]}, "run_times": {"this_property": ["Our DFT code, r²SCAN single point with density of states (6 atoms, 14×14×14 k-mesh, 25×25×25 k-mesh for the density of states): 14 s on 16 vCPUs (AMD EPYC)."]}}